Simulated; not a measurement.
{"material": "K₀.₅Na₀.₅Nb₀.₅Sb₀.₅O₃/SrHfO₃ on La₀.₅Y₀.₅ScO₃(001)", "family": "junctions of perovskite oxides", "design": {"substrate": "La0.5Y0.5ScO3", "face": "001", "first": "K0.5Na0.5Nb0.5Sb0.5O3", "second": "SrHfO3"}, "junction": "K₀.₅Na₀.₅Nb₀.₅Sb₀.₅O₃/SrHfO₃ on La₀.₅Y₀.₅ScO₃(001)", "structure": "perovskite", "substrate": "La₀.₅Y₀.₅ScO₃", "face": "(001)", "method": {"program": "dft", "version": "0.2.0 for most permittivities and relaxations of superlattices", "settings": "PAW at 520 eV. Each layer is relaxed in r²SCAN as a strained bulk crystal. Its band edges are those of a dielectric-dependent hybrid, which is PBE0 with its share of exact exchange set once to the inverse of the layer's electronic permittivity in r²SCAN. r²SCAN adds the shifts from a finer k-mesh and from spin–orbit coupling. The potentials at the atoms of an r²SCAN superlattice line up the two layers, whose middles are held while the interfaces relax, and the barriers are the mean of its two interfaces'."}, "check_against_measurements": {"summary": "The barrier for holes was compared with five measured junctions (Schafranek et al., 2011; Treske et al., 2015; Baniecki et al., 2017; Kim et al., 2019; Hoffmann et al., 2026), which are too few for a verdict. Two of the five are photoemission values that their authors think 0.3 and 0.4 eV too small, and two more junctions were left out since laboratories disagree. Its mean error was 0.58 eV in a value, more than the measured values' mean size of 0.34 eV, and 0.43 eV in a change between two junctions, which beats predicting no change (0.73 eV) only through one of the five. Two barriers calculated as 1.1 eV were measured as 0.16 and 0.30 eV, and one calculated as −0.54 eV as 0.15 eV. HSE06, which hadn't been chosen beforehand, did better on the same five, with 0.37 eV in a value and 0.16 eV in a change. The barrier for electrons did worse than predicting no change, with a mean error of 1.2 eV on six junctions, whose values were derived from valence offsets and gaps, or from tunnelling fits that their authors call underestimates (Kim et al., 2017 and 2019; Cho et al., 2021). Alloys and the gaps are unchecked.", "properties": {"barrier for holes": {"bar": "missed, with too few cases, an error in a change of 0.43 eV, against a bar of 0.35 and 0.73 for predicting no change, and an error in a value of 0.58 eV, against a bar of 0.17", "least_change_taken_as_resolved": "0.75 eV"}}, "failed": {"barrier for electrons": "an error in a change of 0.83 eV, against a bar of 0.13 and 0.27 for predicting no change"}}, "warnings": "An alloy is one small ordered cell, the interfaces are undoped, and the atoms don't vibrate. Whether a layer could be grown, or would relax its strain, separate or take another structure, is untested. Each bulk layer keeps a centre of inversion, so a ferroelectric is calculated unpolarised. The superlattice's free planes can polarise. In five junctions with a titanate, barring their moves in the plane changed the r²SCAN line-up by up to 0.05 eV. Relaxed in the DFT code's r²SCAN, eleven alloys' lattice constants lay from 0.1% below to 0.8% above the interpolated ones, so an alloy's strains can be out by that much. Two B cations in equal amounts are in rock-salt order, whose gap may be far from a random alloy's. The layers share an AO plane at one interface and a BO₂ plane at the other, and the barriers are the mean of the two. Those planes leave no charge even where the cations' valences differ, so any electron gas is left out.", "definitions": "The barrier for electrons is the second layer's conduction edge less the first's, and that for holes is the first's valence edge less the second's. Of the four methods, the last is the result, and the only one that the check against measurements speaks of. The substrate only sets the lattice in the plane. Strain is positive under tension, against a lattice that in an alloy is interpolated linearly between calculated ones.", "barriers_from_the_first_layer_into_the_second_eV": {"r²SCAN": {"electrons": 1.693, "holes": -0.014}, "HSE06": {"electrons": 1.771, "holes": -0.026}, "dielectric-dependent hybrid": {"electrons": 1.831, "holes": 0.063}, "that hybrid with spin–orbit coupling": {"electrons": 1.744, "holes": 0.011}}, "calculated_alignment": "between straddling and staggered, as one barrier is under 0.1 eV", "layers": [{"material": "K₀.₅Na₀.₅Nb₀.₅Sb₀.₅O₃", "is_an_ordered_model_of_an_alloy": true, "strains_along_the_cell_vectors_in_the_plane_percent": [1.97, 1.97], "principal_strains_in_the_plane_percent": [1.97, 1.97], "strain_along_the_growth_percent": 0.34, "mean_bonds_A": {"Nb–O": 1.989, "Sb–O": 1.987}, "mean_B_O_B_angles_degrees": {"in the plane": 178.8, "across the plane": 180.0}, "electronic_permittivity_r2scan": 4.39, "share_of_exact_exchange": 0.228, "orbitals_of_the_edges_r2scan": {"valence": {"O 2p": 1.0}, "conduction": {"O 2s": 0.212, "O 2p": 0.125, "Nb 5s": 0.005, "Nb 4d": 0.322, "Sb 5s": 0.333}}, "gap_eV": {"r²SCAN": 3.009, "HSE06": 4.021, "dielectric-dependent hybrid": 4.562, "that hybrid with spin–orbit coupling": 4.564}, "structure_before_relaxing_A": {"symbols": ["O", "O", "O", "O", "O", "O", "O", "O", "O", "O", "O", "O", "Nb", "Sb", "Sb", "Nb", "K", "Na", "K", "Na"], "cell": [[5.653, 0.0, 0.0], [0.0, 5.653, 0.0], [0.0, 0.0, 7.748945]], "positions": [[1.271925, 1.554575, -0.193734], [4.098425, 1.271925, 0.193734], [1.554575, 4.381075, -0.193734], [4.381075, 4.098425, 0.193734], [0.282636, 0.0, 1.937236], [2.543864, 2.8265, 1.937236], [1.271925, 1.554575, 4.068206], [4.098425, 1.271925, 3.680739], [1.554575, 4.381075, 4.068206], [4.381075, 4.098425, 3.680739], [-0.282636, 0.0, 5.811709], [3.109136, 2.8265, 5.811709], [0.0, 0.0, 0.0], [2.8265, 2.8265, 0.0], [0.0, 0.0, 3.874473], [2.8265, 2.8265, 3.874473], [2.8265, 0.0, 1.937236], [0.0, 2.8265, 1.937236], [2.8265, 0.0, 5.811709], [0.0, 2.8265, 5.811709]]}, "structure_after_relaxing_A": {"symbols": ["O", "O", "O", "O", "O", "O", "O", "O", "O", "O", "O", "O", "Nb", "Sb", "Sb", "Nb", "K", "Na", "K", "Na"], "cell": [[5.653, 0.0, 0.0], [0.0, 5.653, 0.0], [-0.000137, -9.1e-05, 7.866781]], "positions": [[1.398859, 1.429217, 7.866557], [4.254275, 1.429524, -0.000366], [1.398588, 4.223385, 7.867146], [4.254004, 4.223692, 0.000224], [9e-06, 0.000557, 1.96759], [2.826438, 2.826198, 1.965791], [1.396928, 1.427634, 3.93368], [4.255813, 1.427606, 3.933724], [1.39705, 4.225304, 3.933056], [4.255935, 4.225276, 3.933101], [5.652854, -0.000648, 5.89919], [2.826425, 2.826711, 5.90099], [-0.0, -0.0, -0.0], [2.8265, 2.8265, -0.0], [-6.8e-05, -4.5e-05, 3.93339], [2.826432, 2.826455, 3.93339], [2.826677, 9e-06, 1.967099], [-9e-05, 2.826349, 1.96657], [2.826187, -9.9e-05, 5.899681], [-4.7e-05, 2.826561, 5.900211]]}}, {"material": "SrHfO₃", "is_an_ordered_model_of_an_alloy": false, "strains_along_the_cell_vectors_in_the_plane_percent": [-2.2, -2.2], "principal_strains_in_the_plane_percent": [-2.2, -2.2], "strain_along_the_growth_percent": 2.26, "mean_bonds_A": {"Hf–O": 2.067}, "mean_B_O_B_angles_degrees": {"in the plane": 153.2, "across the plane": 175.1}, "electronic_permittivity_r2scan": 4.1, "share_of_exact_exchange": 0.244, "orbitals_of_the_edges_r2scan": {"valence": {"O 2p": 0.98, "Hf 5p": 0.008, "Hf 4f": 0.01}, "conduction": {"O 2p": 0.033, "Hf 5d": 0.961}}, "gap_eV": {"r²SCAN": 4.688, "HSE06": 5.765, "dielectric-dependent hybrid": 6.456, "that hybrid with spin–orbit coupling": 6.319}, "structure_before_relaxing_A": {"symbols": ["O", "O", "O", "O", "O", "O", "O", "O", "O", "O", "O", "O", "Hf", "Hf", "Hf", "Hf", "Sr", "Sr", "Sr", "Sr"], "cell": [[5.653, 0.0, 0.0], [0.0, 5.653, 0.0], [0.0, 0.0, 8.283692]], "positions": [[1.271925, 1.554575, -0.207096], [4.098425, 1.271925, 0.207096], [1.554575, 4.381075, -0.207096], [4.381075, 4.098425, 0.207096], [0.282645, 0.0, 2.070923], [2.543855, 2.8265, 2.070923], [1.554575, 1.271925, 4.348942], [4.381075, 1.554575, 3.93475], [1.271925, 4.098425, 4.348942], [4.098425, 4.381075, 3.93475], [-0.282645, 0.0, 6.212769], [3.109145, 2.8265, 6.212769], [0.0, 0.0, 0.0], [2.8265, 2.8265, 0.0], [0.0, 0.0, 4.141846], [2.8265, 2.8265, 4.141846], [2.8265, 0.0, 2.070923], [0.0, 2.8265, 2.070923], [2.8265, 0.0, 6.212769], [0.0, 2.8265, 6.212769]]}, "structure_after_relaxing_A": {"symbols": ["O", "O", "O", "O", "O", "O", "O", "O", "O", "O", "O", "O", "Hf", "Hf", "Hf", "Hf", "Sr", "Sr", "Sr", "Sr"], "cell": [[5.653, 0.0, 0.0], [0.0, 5.653, 0.0], [0.0, -0.013897, 8.358867]], "positions": [[1.079176, 1.73345, 8.303535], [3.905676, 1.079153, 0.055331], [1.747324, 4.55995, 8.303535], [4.573824, 3.905653, 0.055331], [0.089067, -0.003474, 2.089717], [2.737433, 2.823026, 2.089717], [1.747324, 1.072204, 4.234764], [4.573824, 1.740398, 4.124102], [1.079176, 3.898704, 4.234764], [3.905676, 4.566898, 4.124102], [5.563933, -0.010423, 6.26915], [2.915567, 2.816077, 6.26915], [0.0, 0.0, 0.0], [2.8265, 2.8265, -0.0], [0.0, -0.006949, 4.179433], [2.8265, 2.819551, 4.179433], [2.807163, -0.003474, 2.089717], [0.019337, 2.823026, 2.089717], [2.845837, -0.010423, 6.26915], [-0.019337, 2.816077, 6.26915]]}}], "superlattice": {"thicknesses_A": {"K₀.₅Na₀.₅Nb₀.₅Sb₀.₅O₃": 21.6, "SrHfO₃": 27.2}, "atoms_held": [1, 3, 6, 8, 11, 14, 17, 20, 23, 26, 29, 31, 34, 36, 39, 42, 45, 48, 51, 53, 56, 59, 63, 66, 70, 73, 76, 79, 82, 85, 89, 92, 95, 98, 102, 105, 108, 111, 115, 118], "structure_before_relaxing_A": {"symbols": ["O", "O", "O", "O", "O", "O", "O", "O", "O", "O", "O", "O", "O", "O", "O", "O", "O", "O", "O", "O", "O", "O", "O", "O", "O", "O", "O", "O", "O", "O", "O", "O", "O", "Nb", "Nb", "Nb", "Sb", "Sb", "Sb", "Sb", "Sb", "Nb", "Nb", "Nb", "K", "K", "K", "Na", "Na", "Na", "K", "K", "Na", "Na", "Na", "O", "O", "O", "O", "O", "O", "O", "O", "O", "O", "O", "O", "O", "O", "O", "O", "O", "O", "O", "O", "O", "O", "O", "O", "O", "O", "O", "O", "O", "O", "O", "O", "O", "O", "O", "O", "O", "O", "O", "Hf", "Hf", "Hf", "Hf", "Hf", "Hf", "Hf", "Hf", "Hf", "Hf", "Hf", "Hf", "Hf", "Sr", "Sr", "Sr", "Sr", "Sr", "Sr", "Sr", "Sr", "Sr", "Sr", "Sr", "Sr", "Sr"], "cell": [[5.653, 0.0, 0.0], [0.0, 5.653, 0.0], [-0.000377, -0.045416, 48.799966]], "positions": [[1.398619, 1.383892, 48.799742], [1.398859, 1.429217, 7.866557], [1.398722, 1.429126, 15.733338], [4.254138, 1.429433, 7.866415], [4.254001, 1.429342, 15.733196], [1.398725, 4.223476, 0.000365], [1.398588, 4.223385, 7.867146], [1.398451, 4.223294, 15.733927], [4.253867, 4.223601, 7.867005], [4.25373, 4.22351, 15.733786], [9e-06, 0.000557, 1.96759], [5.652872, 0.000466, 9.834371], [5.652735, 0.000375, 17.701152], [2.826438, 2.826198, 1.965791], [2.826301, 2.826107, 9.832572], [2.826164, 2.826016, 17.699353], [1.396928, 1.427634, 3.93368], [1.396791, 1.427543, 11.800461], [1.396654, 1.427452, 19.667242], [4.255813, 1.427606, 3.933724], [4.255676, 1.427515, 11.800505], [4.255539, 1.427424, 19.667286], [1.39705, 4.225304, 3.933056], [1.396913, 4.225213, 11.799837], [1.396776, 4.225122, 19.666618], [4.255935, 4.225276, 3.933101], [4.255798, 4.225185, 11.799882], [4.255661, 4.225094, 19.666663], [5.652854, -0.000648, 5.89919], [5.652717, -0.000739, 13.765971], [2.826425, 2.826711, 5.90099], [2.826288, 2.82662, 13.767771], [2.826151, 2.826529, 21.634552], [-0.0, -0.0, 0.0], [5.652863, -9.1e-05, 7.866781], [5.652726, -0.000182, 15.733562], [2.826363, 2.826409, 7.866781], [2.826226, 2.826318, 15.733562], [5.652932, -4.5e-05, 3.93339], [5.652795, -0.000136, 11.800171], [5.652658, -0.000227, 19.666952], [2.826432, 2.826455, 3.93339], [2.826295, 2.826364, 11.800171], [2.826158, 2.826273, 19.666952], [2.826677, 9e-06, 1.967099], [2.82654, -8.2e-05, 9.83388], [2.826403, -0.000173, 17.700661], [5.65291, 2.826349, 1.96657], [5.652773, 2.826258, 9.833351], [5.652636, 2.826167, 17.700132], [2.826187, -9.9e-05, 5.899681], [2.82605, -0.00019, 13.766462], [5.652953, 2.826561, 5.900211], [5.652816, 2.82647, 13.766992], [5.652679, 2.826379, 21.633773], [1.078799, 1.743623, 23.668033], [1.078799, 1.729726, 32.0269], [1.078799, 1.715829, 40.385767], [3.905299, 1.075429, 23.778696], [3.905299, 1.061532, 32.137563], [3.905299, 1.047635, 40.49643], [3.905676, 1.079153, 0.055331], [1.746947, 4.570123, 23.668033], [1.746947, 4.556226, 32.0269], [1.746947, 4.542329, 40.385767], [4.573447, 3.901929, 23.778696], [4.573447, 3.888032, 32.137563], [4.573447, 3.874135, 40.49643], [4.573824, 3.905653, 0.055331], [0.08869, -0.007198, 25.813082], [0.08869, -0.021095, 34.171949], [0.08869, -0.034992, 42.530816], [2.737056, 2.819302, 25.813082], [2.737056, 2.805405, 34.171949], [2.737056, 2.791508, 42.530816], [1.746947, 1.06848, 27.958129], [1.746947, 1.054583, 36.316996], [1.746947, 1.040686, 44.675863], [4.573447, 1.736674, 27.847467], [4.573447, 1.722777, 36.206334], [4.573447, 1.70888, 44.565201], [1.078799, 3.89498, 27.958129], [1.078799, 3.881083, 36.316996], [1.078799, 3.867186, 44.675863], [3.905299, 4.563174, 27.847467], [3.905299, 4.549277, 36.206334], [3.905299, 4.53538, 44.565201], [5.563556, -0.00025, 21.633648], [5.563556, -0.014147, 29.992515], [5.563556, -0.028044, 38.351382], [5.563556, -0.041941, 46.710249], [2.91519, 2.812353, 29.992515], [2.91519, 2.798456, 38.351382], [2.91519, 2.784559, 46.710249], [5.652623, -0.003724, 23.723365], [5.652623, -0.017621, 32.082232], [5.652623, -0.031518, 40.441099], [2.826123, 2.822776, 23.723365], [2.826123, 2.808879, 32.082232], [2.826123, 2.794982, 40.441099], [2.8265, 2.8265, 0.0], [5.652623, -0.010673, 27.902798], [5.652623, -0.02457, 36.261665], [5.652623, -0.038467, 44.620532], [2.826123, 2.815827, 27.902798], [2.826123, 2.80193, 36.261665], [2.826123, 2.788033, 44.620532], [2.806786, -0.007198, 25.813082], [2.806786, -0.021095, 34.171949], [2.806786, -0.034992, 42.530816], [0.01896, 2.819302, 25.813082], [0.01896, 2.805405, 34.171949], [0.01896, 2.791508, 42.530816], [2.84546, -0.00025, 21.633648], [2.84546, -0.014147, 29.992515], [2.84546, -0.028044, 38.351382], [2.84546, -0.041941, 46.710249], [5.633286, 2.812353, 29.992515], [5.633286, 2.798456, 38.351382], [5.633286, 2.784559, 46.710249]]}, "structure_after_relaxing_A": {"symbols": ["O", "O", "O", "O", "O", "O", "O", "O", "O", "O", "O", "O", "O", "O", "O", "O", "O", "O", "O", "O", "O", "O", "O", "O", "O", "O", "O", "O", "O", "O", "O", "O", "O", "Nb", "Nb", "Nb", "Sb", "Sb", "Sb", "Sb", "Sb", "Nb", "Nb", "Nb", "K", "K", "K", "Na", "Na", "Na", "K", "K", "Na", "Na", "Na", "O", "O", "O", "O", "O", "O", "O", "O", "O", "O", "O", "O", "O", "O", "O", "O", "O", "O", "O", "O", "O", "O", "O", "O", "O", "O", "O", "O", "O", "O", "O", "O", "O", "O", "O", "O", "O", "O", "O", "Hf", "Hf", "Hf", "Hf", "Hf", "Hf", "Hf", "Hf", "Hf", "Hf", "Hf", "Hf", "Hf", "Sr", "Sr", "Sr", "Sr", "Sr", "Sr", "Sr", "Sr", "Sr", "Sr", "Sr", "Sr", "Sr"], "cell": [[5.653, 0.0, 0.0], [0.0, 5.653, 0.0], [-0.000377, -0.045416, 48.799966]], "positions": [[1.248094, 1.466171, 48.544405], [1.398859, 1.429217, 7.866557], [1.387887, 1.429896, 15.683509], [4.254138, 1.429433, 7.866415], [4.248157, 1.428177, 15.737602], [1.566489, 4.429057, -0.203292], [1.398588, 4.223385, 7.867146], [1.387282, 4.22606, 15.734166], [4.253867, 4.223601, 7.867005], [4.252881, 4.222434, 15.782209], [0.05149, 0.07305, 1.938279], [5.652872, 0.000466, 9.834371], [5.713393, 0.0839, 17.718646], [2.757459, 2.792085, 1.999184], [2.826301, 2.826107, 9.832572], [2.725223, 2.765023, 17.695835], [1.392899, 1.429883, 3.974243], [1.396791, 1.427543, 11.800461], [1.378808, 1.432107, 19.867211], [4.262827, 1.43475, 3.918472], [4.255676, 1.427515, 11.800505], [4.169323, 1.322158, 19.709892], [1.391401, 4.234973, 3.926637], [1.396913, 4.225213, 11.799837], [1.488708, 4.296935, 19.715961], [4.262563, 4.233354, 3.874997], [4.255798, 4.225185, 11.799882], [4.312241, 4.158339, 19.515444], [5.637692, -0.013838, 5.89638], [5.652717, -0.000739, 13.765971], [2.84557, 2.840902, 5.910613], [2.826288, 2.82662, 13.767771], [2.985845, 2.939902, 21.608376], [0.002706, -0.019542, -0.034024], [5.652863, -9.1e-05, 7.866781], [5.659659, 0.014299, 15.732832], [2.826363, 2.826409, 7.866781], [2.820417, 2.82773, 15.738819], [5.65308, 0.00643, 3.92826], [5.652795, -0.000136, 11.800171], [5.654225, -0.010421, 19.68371], [2.816612, 2.824643, 3.925201], [2.826295, 2.826364, 11.800171], [2.852326, 2.838463, 19.694394], [2.836063, -0.010195, 1.96466], [2.82654, -8.2e-05, 9.83388], [2.829341, -0.001745, 17.688535], [5.649537, 2.822445, 2.12973], [5.652773, 2.826258, 9.833351], [5.678156, 2.827356, 17.626109], [2.827631, 9.1e-05, 5.901001], [2.82605, -0.00019, 13.766462], [5.641241, 2.833294, 5.937805], [5.652816, 2.82647, 13.766992], [5.611822, 2.899201, 21.762565], [1.109097, 1.719937, 23.528627], [1.078799, 1.729726, 32.0269], [1.077035, 1.716304, 40.370663], [3.911431, 1.10275, 23.738256], [3.905299, 1.061532, 32.137563], [3.905648, 1.045898, 40.485584], [4.119092, 1.18949, -0.178752], [1.731988, 4.571845, 23.718854], [1.746947, 4.556226, 32.0269], [1.74457, 4.5392, 40.392094], [4.507028, 3.971016, 23.935761], [4.573447, 3.888032, 32.137563], [4.568934, 3.878505, 40.513306], [4.500057, 4.05024, -0.00928], [0.1283, 0.113634, 25.798971], [0.08869, -0.021095, 34.171949], [0.108409, 0.00219, 42.53073], [2.67695, 2.71637, 25.807795], [2.737056, 2.805405, 34.171949], [2.731783, 2.744729, 42.524052], [1.754464, 1.063826, 28.020068], [1.746947, 1.054583, 36.316996], [1.738007, 1.0449, 44.720901], [4.575479, 1.736784, 27.864731], [4.573447, 1.722777, 36.206334], [4.573247, 1.698707, 44.589073], [1.088253, 3.902398, 27.925001], [1.078799, 3.881083, 36.316996], [1.077898, 3.861774, 44.645842], [3.927353, 4.544592, 27.778324], [3.905299, 4.549277, 36.206334], [3.906231, 4.535594, 44.502486], [5.512122, -0.186494, 21.617807], [5.544747, -0.042036, 29.987642], [5.563556, -0.028044, 38.351382], [5.552039, -0.130335, 46.715523], [2.918803, 2.851083, 29.98956], [2.91519, 2.798456, 38.351382], [2.950314, 2.869971, 46.678377], [5.647887, 0.009891, 23.720782], [5.652623, -0.017621, 32.082232], [5.652574, -0.02998, 40.437306], [2.816267, 2.83508, 23.740644], [2.826123, 2.808879, 32.082232], [2.824468, 2.791937, 40.437342], [2.836067, 2.815554, -0.044389], [5.662803, -0.003425, 27.891766], [5.652623, -0.02457, 36.261665], [5.65175, -0.048263, 44.610864], [2.826488, 2.807576, 27.896992], [2.826123, 2.80193, 36.261665], [2.829763, 2.787064, 44.610489], [2.82163, 0.003288, 25.789434], [2.806786, -0.021095, 34.171949], [2.798446, -0.024611, 42.519401], [0.023925, 2.806091, 25.799834], [0.01896, 2.805405, 34.171949], [0.014614, 2.779965, 42.530518], [2.799637, 0.036067, 21.707597], [2.863055, -0.033632, 29.989803], [2.84546, -0.028044, 38.351382], [2.841446, -0.066643, 46.696845], [5.642832, 2.819712, 29.981801], [5.633286, 2.798456, 38.351382], [5.643727, 2.778449, 46.717738]]}}, "run_times": ["r²SCAN relaxation of a strained layer in the DFT code, 4 runs (20 atoms): 62 to 124 s each on 16 vCPUs (Intel Xeon).", "r²SCAN bands and permittivity of a strained layer in the DFT code, 2 runs (20 atoms): 202 to 231 s each on 16 vCPUs (Intel Xeon).", "r²SCAN, HSE06, dielectric-dependent hybrid and spin–orbit levels of a strained layer in the DFT code, 2 runs (20 atoms): 174 to 344 s each on 16 vCPUs (Intel Xeon).", "r²SCAN relaxation of the superlattice (120 atoms): 463 s on 16 vCPUs (Intel Xeon)."]}